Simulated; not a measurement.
{"formula": "FeNiZn", "space_group": "I4mm", "property": "magnetocrystalline anisotropy and orbital moments", "method": {"name": "r²SCAN with spin–orbit coupling, in the projected form, by second variation, summed by tetrahedra", "program": "dft", "known_error": "On 20 ferromagnetic metals in our tests, given their measured structures and orders, it had the measured easy direction for 16 and the anisotropy constant within a factor of two for 10, but another order can reverse its sign. r²SCAN has no unique form for spins that can tilt. On 60 random magnets with small cells, in the DFT code but with smearing, older PAW data and coarser k-meshes, the spin–orbit part in its multicollinear form, which we trust less, differed from the projected form's by a median of 21%, and had the other sign for 6. In the projected form, second variation came within 10% of self-consistent runs for 56 of the 58 of those that had both."}, "notes": ["These values belong to the calculated collinear order, which may well not be the real one, and another order would have others.", "The anisotropy field is 2K/M, the magnetic hardness is √(K/μ₀M²), and the bound on the energy product is for a coercivity as large as that field.", "The anisotropy is for 0 K, and includes the dipolar energy. We haven't tested the orbital moments against measurements.", "The remaining notes are on the crystal's structure and ground state.", "r²SCAN puts the magnetic metals Cr, Fe and Co too low in energy beside many of their compounds, so one that has been made can seem unstable, most of all where that element is among its competing phases.", "r²SCAN can give a metal moments that are too large, or that the real one lacks, and can choose the wrong order."], "caution": "The crystal's structure or ground state is in some doubt; see the notes after the results.", "structure": {"cell": {"a": 2.574, "c": 10.677}, "sites": [["Fe", "2a", 0, 0, 0], ["Ni", "2a", 0, 0, 0.3416], ["Zn", "2a", 0, 0, 0.6786]], "relaxed_in": "r²SCAN", "starting_structure": "a calculated one from the Alexandria database"}, "values": {"anisotropy_constant_MJ_per_m3": 0.53, "anisotropy_energy_meV_per_magnetic_atom": 0.12, "easy_axis": "c", "direction_is_clear_of_the_k_point_error": true, "anisotropy_field_T": 1.3, "magnetic_hardness_parameter": 0.81, "bound_on_the_energy_product_kJ_per_m3": 201, "spin_magnetisation_T": 1.01, "orbital_moments_μB": {"spins along c": {"Fe": 0.06, "Ni": 0.032}, "spins along a": {"Fe": 0.054, "Ni": 0.029}}}, "ground_state": {"method": "r²SCAN", "program": "dft", "energy_above_hull_meV_per_atom": 89, "magnetic_order": "ferromagnetic", "kind_of_order_is_decided_in_this_method": false}, "notes_on_the_results": {"notes": ["Spin–orbit coupling is added to the collinear state by second variation. In r²SCAN the spin moments within atomic spheres are Fe 2.84, Ni 0.47, Zn −0.06 μB. The magnetic atoms are taken to be those of Fe.", "The easy axis is c. Spins at right angles to it, along a, cost 0.117 meV per magnetic atom more, so K = 0.53 MJ/m³, to within about 0.04 from the k-points and how they are summed.", "In meV per magnetic atom, the energy along a less that along c is made of +0.198 from spin–orbit coupling in second variation with smearing, +0.000 from removing the smearing and −0.080 from the dipolar fields between the atoms (without a sample's shape). Half the change in each element's spin–orbit energy is Fe +0.237, Ni −0.052, Zn +0.010. That splits what two elements cause together equally between them, and would add up to the first part if second order were exact.", "Orbital moments are means over a site's atoms, projected on orthogonalised (Löwdin) atomic orbitals, in second variation, and positive where parallel to the atom's spin.", "The dipolar part is summed over the spin density of the run without spin–orbit coupling. It leaves out each atom's field on itself, taking an atom to be all the points that lie nearest to it. With touching spheres as the atoms, it would be −0.078 meV per magnetic atom, in place of −0.080.", "In its projected form, r²SCAN sees the spin density only along the direction that is being tested, so a tilt of the spins away from that direction has no exchange field.", "The finest k-mesh has 30,375 points. The directions' energies are summed on it by tetrahedra, which have no smearing but converge more slowly with the k-mesh. The density, the spin and orbital moments and the elements' shares have a Gaussian smearing of 0.1 eV. The PAW data and the cutoff, of 561 eV, are the defaults of the DFT code.", "The remaining notes are on the crystal's structure and ground state.", "The magnetic order is undecided, since the lowest states are too close to rank with confidence."]}, "run_times": {"this_property": ["r²SCAN single point (3 atoms, 1,125 k-points, spin-polarised): 18 s on 4 vCPUs (Intel Xeon).", "NumPy and SciPy, dipolar sum over the spin density: 2 s on 4 vCPUs (Intel Xeon).", "r²SCAN single point with force-theorem magnetic anisotropy, continued from the converged state, 2 runs (3 atoms, 1,125 k-points, spin-polarised): 1.8 min (9,000-point k-mesh for the non-self-consistent bands) and 3.3 min (30,375-point k-mesh for the non-self-consistent bands) on 4 vCPUs (Intel Xeon).", "Together these used 22 vCPU-minutes."]}}